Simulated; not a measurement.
{"formula": "Ca4Al6O13", "space_group": "I-43m", "property": "point defect", "of": {"defect": "Cl on O's site", "site": ["O", "2a", 0, 0, 0]}, "method": {"name": "r²SCAN supercell at one k-point, searched from several starting structures in PBEsol, corrected for its size, and set against HSE06's band edges", "program": "VASP 6.6.1, with our DFT code for the band edges and the permittivity, and pydefect 0.10.1 for the correction", "known_error": "Twenty donors' levels were 0.15 eV from measured ones on average, but the seven deeper than 0.1 eV were 0.4 off and the worst 1.4; formation energies were 0.5 eV off for Schottky and Frenkel pairs, nearly all in halides, and a like calculation of neutral oxygen vacancies was 0.8 eV off."}, "notes": ["The remaining notes are on the crystal's structure and ground state.", "The gap in r²SCAN is typically 20 to 30% too narrow, by our tests."], "caution": "Some of these results are doubtful; see the notes after them.", "values": {"host_band_gap_eV": 5.56, "stable_charges": [1, 0, -1], "transition_levels": [{"charges": "+1/0", "above_valence_band_eV": 5.22, "below_conduction_band_eV": 0.34}, {"charges": "0/-1", "above_valence_band_eV": 5.3, "below_conduction_band_eV": 0.26}], "formation_energy_with_fermi_level_at_valence_band_top_eV": {"+1": -3.2, "0": 2.02, "-1": 7.32}, "formation_energy_with_fermi_level_in_mid_gap_eV": -0.42, "growth_for_these_energies": {"favours_the_defect": "most", "chemical_potentials_from_elements_at_0_K_eV": {"Cl": -4.57, "O": -5.55}, "in_equilibrium_with": ["the phases into which the crystal would decompose, in its place", "solid CaAl₂O₄ from the Materials Project", "solid CaAl₂ from the Materials Project", "solid Ca₆Al₇O₁₆Cl from the Materials Project"]}, "unpaired_electrons": {"+1": 0, "0": 1, "-1": 0}, "capture_of_a_carrier": {"charge_before": 0, "captures": "hole", "zero_phonon_line_eV": 5.22, "relaxation_energy_eV": 2.36, "mean_phonon_energy_meV": null, "huang_rhys_factor": null, "classical_barrier_to_nonradiative_capture_eV": null, "emission_peak_if_radiative_eV": 2.86, "emission_width_at_300_K_eV": 0.85}}, "structure": {"cell": {"a": 8.795}, "sites": [["Ca", "8c", 0.1538, 0.1538, 0.1538], ["Al", "12d", 0.25, 0.5, 0], ["O", "2a", 0, 0, 0], ["O", "24g", 0.1397, 0.1397, 0.4101]], "relaxed_in": "r²SCAN", "starting_structure": "a calculated one from the Materials Project"}, "ground_state": {"method": "r²SCAN", "program": "our DFT code", "energy_above_hull_meV_per_atom": 38, "magnetic_order": "none"}, "notes_on_the_results": {"notes": ["Charges from +1 to −1 were calculated, in a supercell of 92 atoms whose images lie 12.4 Å apart. There, at one mean-value k-point, away from Γ, VASP relaxed ten defect structures with PBEsol, and then, with r²SCAN, the best at each charge that the defect held. A relaxation stops, often at its first step in the second functional, once it is predicted to gain under 4 meV more in the first or 8 meV in the second, and that gain is counted. One that runs out of steps may have up to 50 meV left. The size correction (after Kumagai and Oba) uses a static permittivity of 6.4. Of two sites it is on the one that is lowest at a charge of +1, by 1.80 eV in PBEsol. Its other charges were started only there, and on another site its levels may differ.", "Aligned by the mean electrostatic potential, HSE06's valence-band top lies 0.78 eV below r²SCAN's, and its conduction-band bottom 0.28 eV above r²SCAN's, whose gap is 4.50 eV with the supercell's settings. Unless it is said below, a deep level stays put while those edges move, so its depth changes by that edge's shift.", "At a charge of +1, it has 4 Ca at 2.69 Å, where O had 4 Ca at 2.34 Å. At a charge of 0, with one unpaired electron and 48% of the atoms' spin on one Ca and one Cl, it has 3 Ca at 2.66 Å and 3 O at 3.09 Å, where O had 4 Ca at 2.34 Å (of which 1 Ca is now 4.49 Å away), and lies 1.9 Å off the site. At a charge of −1, it has 4 Ca at 2.69 to 3.05 Å and 3 O at 2.98 Å, where O had 4 Ca at 2.34 Å (of which 1 Ca is now 4.66 Å away), and lies 2.2 Å off the site.", "These energies put the crystal 38 meV per atom above its competing phases of other formulas, so it is taken as level with them, which narrows the chemical potentials' range or fixes them.", "At a charge of 0 the defect can capture a hole from the valence-band top, which frees 5.22 eV. The atoms then rearrange, by 11.9 amu^½ Å in mass-weighted distance, and give 2.36 eV to phonons, so the emission peaks at 2.86 eV. Of that relaxation, 0.41 eV is the correction for the cell's size, mostly for the ions' polarisation beyond it. The motion and its forces are only those within the cell. An atom moves by 1.5 Å or more, so that distance is too long if a like site lies nearer. By the forces that set off that motion, the phonons' mean energy is 25 meV, and so the Huang–Rhys factor is 93. That makes the band 0.57 eV wide at half its height in the cold, and 0.85 eV at 300 K. The two states' parabolas cross 0.87 eV up, which is the classical barrier to capture without light. Any error in HSE06's gap passes into these energies. One pair of parabolas doesn't describe so long a move, so the phonons' energy, the Huang–Rhys factor and the barrier can't be trusted. The hole is taken from its band's edge, though by this method it first traps itself in this crystal, by 1.01 eV, which would lower the zero-phonon line by as much. In our tests in GaN, this method's emission peaks were 0.15 to 0.9 eV too low.", "Cl₂ and O₂ are taken as no richer than at 1000 K and 1 bar, and all else is at 0 K. With the Fermi level less than 3.20 eV above the valence-band top its energy is below zero, so it would form until it had pushed the Fermi level back.", "The level (0/−1) lies inside r²SCAN's own conduction band, and would leave the gap if it moved with that edge to HSE06's. The charge 0 is stable by only 0.04 eV, which is within this method's error, so it may not be stable at all. At a charge of −1 it has moved so far that it is really an interstitial beside a vacancy. Only the nearest neighbours are listed, so longer bonds may be left out. HSE06 often makes so wide a gap too narrow, by a few tenths of an eV or, in the widest, by over 2 eV, so levels may lie further from one edge or both than is given, and one just inside the true gap may be missed. The edges' error also passes into the formation energies of charged states, and of those with a shallow or localised carrier.", "The remaining notes are on the crystal's structure and ground state.", "Learned potentials relaxed some other structures of this formula and put them higher, and DFT didn't calculate them, so one may still be lower."]}, "run_times": {"this_property": ["Our DFT code, r²SCAN single point (23 atoms, 3×3×3 k-mesh): 8 s on 4 vCPUs (AMD EPYC).", "Our DFT code, HSE06 single point with band energies (23 atoms, 3×3×3 k-mesh, bands at 1 k-point): 30 s on 16 vCPUs (AMD EPYC).", "Our DFT code, r²SCAN single point with band energies (23 atoms, 4×4×4 k-mesh, bands at 4 k-points): 10 s on 4 vCPUs (AMD EPYC).", "Our DFT code, r²SCAN DFPT Γ-point phonons, permittivity and Born charges with their ground state (23 atoms, 3×3×3 k-mesh, further k-points of its own for the field's response): 35 s on 16 vCPUs (AMD EPYC).", "pydefect, finite-size charge corrections, 11 runs: 2 to 3 s each on 4 vCPUs (AMD EPYC), summing to 27 s.", "Its runs, timed or not, include those on the perfect crystal, and any on an element, but not those behind its hull of competing phases."]}}